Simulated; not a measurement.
{"formula": "Tl2CuHgI6", "space_group": "C2/m", "property": "effective masses", "method": {"name": "r²SCAN+rVV10 without spin–orbit coupling or phonons, as the bare bands' conductivity masses, averaged over each edge's carriers at 300 K", "program": "The DFT code and BoltzTraP2 26.3.1", "known_error": "We have no test on magnets, whose masses depend strongly on the functional."}, "notes": ["A carrier's mass is the harmonic mean over directions.", "The distance to the next band is the least at one k-point, among the states within 0.1 eV of the edge.", "The masses are averaged over magnetic domains.", "Spin–orbit coupling on its heavy atoms can change the masses markedly.", "The moments are held in their order, which a real crystal may have lost at 300 K. Another order, even of nearly the same energy, can halve or double a heavy mass.", "The remaining notes are on the crystal's structure and ground state.", "r²SCAN binds monovalent Cu in halides too weakly against divalent Cu and the metal, by 0.3 to 0.5 eV for each Cu atom in our tests against measurement. So it makes the real CuCl, CuBr and CuI unstable, and halides with less Cu too stable.", "Without a U, the gap in r²SCAN+rVV10 of a compound with moments on an open d shell can be several times too narrow.", "r²SCAN+rVV10 can choose the wrong magnetic order, or give one to a crystal that really has none."], "caution": "Some of these results are doubtful; see the notes after them.", "structure": {"cell": {"a": 12.594, "b": 7.729, "c": 8.847, "beta": 118.84}, "sites": [["Tl", "4i", 0.2928, 0, 0.8021], ["Cu", "2a", 0, 0, 0], ["Hg", "2d", 0, 0.5, 0.5], ["I", "4i", 0.2607, 0, 0.3701], ["I", "8j", 0.0564, 0.2385, 0.8384]], "relaxed_in": "r²SCAN+rVV10", "starting_structure": "a calculated one from the Alexandria database"}, "values": {"electron_mass_mₑ": 1.8, "electron_masses_by_direction_mₑ": {"along b": 0.67, "at 7° from [10−1]": 6.5, "at 16° from [101]": 16}, "electron_density_of_states_mass_mₑ": 3.7, "effective_density_of_conduction_states_at_300_K_per_cm3": 1.8e+20, "distance_to_the_next_conduction_band_of_its_spin_eV": 1.17, "hole_mass_mₑ": 1.9, "hole_masses_by_direction_mₑ": {"at 3° from the normal to the bc plane": 12, "across that direction": 1.3}, "hole_density_of_states_mass_mₑ": 2.8, "effective_density_of_valence_states_at_300_K_per_cm3": 1.2e+20, "distance_to_the_next_valence_band_of_its_spin_eV": 0.31}, "ground_state": {"method": "r²SCAN+rVV10", "program": "dft", "energy_above_hull_meV_per_atom": 57, "magnetic_order": "antiferromagnetic"}, "notes_on_the_results": {"notes": ["The gap of these bands, 0.40 eV, is well under HSE06's, 1.10, but HSE06 can overstate the gaps of such compounds, so either may be the nearer.", "The magnetic cell is twice as large as the crystal's primitive cell. That folds the bands, so the next band can be the same one, brought from another wavevector.", "The remaining notes are on the crystal's structure and ground state.", "The ground state's band edges weren't searched for again with spin–orbit coupling, so its gap with that may be too wide."]}, "run_times": {"this_property": ["r²SCAN+rVV10 single point with band energies, 6 runs (20 atoms, 144 k-points, spin-polarised): from 79 s (bands at 2 k-points) to 10 min (bands at 320 k-points) on 16 vCPUs (Intel Xeon), summing to 31 min.", "BoltzTraP2, band interpolation and Boltzmann transport (20 atoms, 6 bands, 555 irreducible k-points): 6 s on 4 vCPUs (AMD EPYC).", "Together these used 8.4 vCPU-hours."]}}